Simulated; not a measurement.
{"formula": "WNiIr2", "space_group": "I4/mmm", "property": "optical response and colour of a metal", "method": {"name": "r²SCAN", "program": "dft", "known_error": "In our tests on 21 metals, its reflectance near 633 nm missed the measured one by 4 percentage points in the median, but by 19 to 28 in copper, TiN and AuAl₂, and in an earlier test by 38 in VN."}, "notes": ["The spectrum is that of independent particles, without local fields or spin–orbit coupling. The free electrons' damping isn't calculated, but taken as 0.1 eV. The transitions between bands are smeared by 0.1 eV, and their lifetimes, which would smooth peaks and dips, are left out.", "A reflectance is a flat surface's at normal incidence, and the colour is that of its mirror reflection in daylight. They and ε are means over polarisations. The film is free-standing and has that mean ε, and the sunlight is AM1.5G. The sphere is far smaller than the wavelength, and a value for a range is a mean over photon energy. The dip is the lowest clear local minimum from 390 to 750 nm, and its place is only rough.", "These are the figures of the magnetic order that is given, and can change much with that order. The plasma energy and colour can be far off if the moments are false.", "The lowest plasmon is taken as the first energy at which ε₁ rises through zero with an ε₂ under 2, or under 5 if that zero is sharp."], "caution": "The crystal's structure or ground state is in some doubt; see the notes after the results.", "values": {"unscreened_plasma_energy_of_free_electrons_eV": 5.4, "least_unscreened_plasma_energy_over_polarisations_eV": 5.22, "polarisation_of_plasmon_and_onset": "none, as they are those of the mean ε", "lowest_plasmon_eV": null, "interband_onset_eV": null, "reflectance_percent": {"450 nm": 59, "550 nm": 54, "633 nm": 56, "650 nm": 56}, "permittivity_at_633_nm": {"ε1": 9.2, "ε2": 28}, "dip_in_reflectance": {"wavelength_nm": 540, "reflectance_percent": 54}, "interband_ε2": {"0.5 eV": 91, "0.75 eV": 59, "1 eV": 38, "1.25 eV": 33, "1.5 eV": 26, "2 eV": 28, "3 eV": 37, "5 eV": 10}, "colour_CIELAB": {"L*": 79, "a*": 2, "b*": -3, "C*": 4}, "sunlight_absorbed_by_an_opaque_piece_percent": 38, "daylight_through_a_10_nm_film_percent": 15, "width_of_hyperbolic_range_eV": 0.0, "absorption_of_a_small_sphere_in_water_um2_per_um3": {"400 to 700 nm": 7.3, "700 to 1350 nm": 4.3}, "mean_interband_ε2_from_800_to_2500_nm": 46}, "structure": {"cell": {"a": 3.855, "c": 7.38}, "sites": [["W", "2a", 0, 0, 0], ["Ni", "2b", 0, 0, 0.5], ["Ir", "4d", 0, 0.5, 0.25]], "relaxed_in": "r²SCAN", "starting_structure": "a calculated one from the Alexandria database"}, "ground_state": {"method": "r²SCAN", "program": "dft", "energy_above_hull_meV_per_atom": 48, "magnetic_order": "ferromagnetic", "kind_of_order_is_decided_in_this_method": false}, "notes_on_the_results": {"notes": ["The free electrons' plasma energy is 5.40 eV (5.2 across c and 5.7 along c). The mean ε₁ first rises through zero at 1.49 eV, but with an ε₂ of 27 that is too damped to count as a plasmon. The mean ε has no plasmon up to 24 eV.", "Up to 8 eV, the mean ε₂ of the transitions between bands has a local peak of 38 at 3.1 eV. It is already over 1 at 0.3 eV, the lowest energy that is looked at, so no onset is given.", "At 633 nm, depending on the polarisation, it reflects 56% across c and 54% along c, a contrast of 2 points.", "The absorption of a small sphere of it in water has no strong, clear peak between 0.5 and 5 eV, but rises to 40 μm² per μm³ by 5 eV. The sphere's plasmon needs ε₁ near −3.5 and a small ε₂.", "From 1.35 eV to 1.95 eV, ε₁ is negative for one polarisation and positive for another, and that is the widest of several such stretches. But to count as hyperbolic it has to be larger in size than ε₂ in both, and no such range is 0.05 eV wide. Within that stretch it comes nearest at 1.56 eV, where ε is 8.9 + 24i across c and −9.7 + 28i along c.", "The remaining notes are on the crystal's structure and ground state.", "The crystal lies 48 meV per atom above another structure of this formula, one from our own calculations in space group Pmmn.", "The magnetic order is undecided, since the lowest states are too close to rank with confidence. DFT often gives a metal weak moments that the real one lacks, so this one's may not be real.", "The moments vanish in a run with spin–orbit coupling, so the magnetic order that is given may exist only without it."]}, "run_times": {"this_property": ["r²SCAN single point with independent-particle optics (4 atoms, 3,888 k-points, 972-point k-mesh for the optics, 72 bands, k·p interpolation between the k-points, spin-polarised): 2.1 min on 4 vCPUs (Intel Xeon)."]}}